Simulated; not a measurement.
{"formula": "TeSeI2", "space_group": "Cm", "property": "relaxed structure and formation energy", "method": {"name": "r²SCAN+rVV10", "program": "dft", "known_error": "On crystals of molecules or chains in our tests, it missed measured formation enthalpies by 0.07 eV per atom and volumes by 3% on average. Its competing phases and elements may have used any of our builds. Put on one zero, their energies agreed within 0.13 meV per atom in nine of ten, but about one magnetic run in fifty ended in another state."}, "notes": ["The values with spin–orbit coupling rest on a further run, with no atom moved. All the others leave it out.", "The hull is built from a list of measured and predicted phases of these elements, in the same method. Most of those were relaxed by a learned potential and then loosely by DFT, which in a few left the potential's cell as it was.", "A label such as I1 counts that element's sites, in the structure's order.", "Our list of phases has no other structure of this formula, so none was compared.", "Its two gaps alone don't show whether spin–orbit coupling has inverted the bands.", "With spin–orbit coupling a gap in r²SCAN+rVV10 is usually too narrow, unless the bands are inverted, so it needn't be nearer the real one than the gap without."], "caution": "Some of these results are doubtful; see the notes after them.", "structure": {"cell": {"a": 12.516, "b": 3.999, "c": 6.455, "beta": 112.59}, "sites": [["Te", "2a", 0, 0, 0], ["Se", "2a", 0.4207, 0, 0.7112], ["I", "2a", 0.6359, 0, 0.4054], ["I", "2a", 0.8216, 0, 0.1676]], "relaxed_in": "r²SCAN+rVV10", "before_relaxation": {"source": "a calculated one from the Alexandria database", "space_group": "Cm", "cell": {"a": 13.137, "b": 4.075, "c": 8.61, "beta": 125.95}, "sites": [["Te", "2a", 0, 0, 0], ["Se", "2a", 0.3833, 0, 0.7495], ["I", "2a", 0.7076, 0, 0.3465], ["I", "2a", 0.8644, 0, 0.159]]}}, "values": {"formation_energy_eV_per_atom": -0.014, "energy_above_hull_meV_per_atom": 72, "cohesive_energy_eV_per_atom": 2.04, "band_gap_eV": 0.41, "gap_is_direct": false, "least_direct_gap_eV": 0.76, "density_g_per_cm3": 5.13, "volume_Å3_per_atom": 37.29, "magnetic_order": "none", "formation_energy_with_spin_orbit_eV_per_atom": -0.009, "band_gap_with_spin_orbit_eV": 0.18, "least_direct_gap_with_spin_orbit_eV": 0.51, "dimensions_of_bonding": 1, "is_polar": true, "nearest_neighbours_Å": {"Te–Se": 2.65, "Te–I": 2.83}, "neighbours": {"Te": "2 Se at 2.65 Å and 3 I (1 at 2.83 and 2 at 3.21 Å)", "Se": "2 Te at 2.65 Å (98° apart)", "I1": "2 Te at 3.21 Å and 1 I at 3.24 Å", "I2": "1 Te at 2.83 Å and 1 I at 3.24 Å (Te–I–I 175°)"}, "lowest_mixture_of_other_formulas": [{"formula": "TeI4", "space_group": "Pnma", "share_of_atoms": 0.625, "formation_energy_eV_per_atom": -0.13, "structure_is_from": "the Materials Project"}, {"formula": "TeSe2", "space_group": "C2", "share_of_atoms": 0.375, "formation_energy_eV_per_atom": -0.014, "structure_is_from": "the Materials Project"}], "energy_above_that_mixture_meV_per_atom": 72}, "notes_on_the_results": {"notes": ["DFT reaches this structure both by itself and after a learned potential has taken the relaxation's first steps. No distortion of lower symmetry was looked for, except any that an order of spins or orbitals brings, so the crystal may be unstable against one.", "With a gap as narrow as this crystal's, r²SCAN+rVV10 can put the wrong valley lowest, as it does in Ge.", "The crystal's relaxation moved far from the starting structure.", "Through its 2 Se and 3 I, Te shares edges with 2 Te.", "The strongest bonds, judged by their lengths, form chains, and the shortest contact between those is I–I at 3.24 Å.", "The formation energy is relative to trigonal Te, trigonal Se and solid I₂.", "No moments survive from a start with parallel spins.", "The band gap is indirect, from a point near k = (0, 0.14, 0) to the zone-boundary point k = (1, 0, 0). The least direct gap lies at a point near k = (0.35, 0, 0.16). Here k is in the reciprocal axes of the conventional cell.", "In r²SCAN+rVV10, a gap as narrow as this crystal's is often half the real one, or less."]}, "run_times": {"relaxation_and_ground_state": ["The learned potential PET-MAD, first guess at the structure, which DFT may not use (4 atoms): 12 s on 4 vCPUs (Intel Xeon).", "r²SCAN+rVV10 single point, 3 runs (4 atoms): from 10 s (80 k-points) to 14 s (72 k-points, spin-polarised) on 4 vCPUs (Intel Xeon), summing to 37 s.", "r²SCAN+rVV10 relaxation, 4 runs (4 atoms): from 8 s (72 k-points, 2 steps) to 34 s (120 k-points, 11 steps) on 4 vCPUs (Intel Xeon), summing to 90 s.", "r²SCAN+rVV10 relaxation (4 atoms, 270 k-points, 4 steps): 10 s on 16 vCPUs (Intel Xeon).", "r²SCAN+rVV10 single point with band energies (4 atoms, 160 k-points, bands at 240 k-points): 12 s on 16 vCPUs (Intel Xeon).", "r²SCAN+rVV10 single point with band energies, 2 runs (4 atoms, 160 k-points): 12 s (bands at 11 k-points) and 15 s (bands at 31 k-points) on 4 vCPUs (Intel Xeon).", "r²SCAN+rVV10+SOC single point with band energies, 2 runs (4 atoms, 80 k-points): 9 s (bands at 13 k-points) and 15 s (with a search for the band edges over many further k-points) on 16 vCPUs (Intel Xeon).", "Together these used 23 vCPU-minutes."]}}